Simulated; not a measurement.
{"film": "amorphous In–Zn oxide (In:Zn = 1:3)", "defect": "one added H", "method": "Plane-wave PAW DFT in VASP 6.6.1, with the potentials In_d, Ga_d_GW, Zn, O and H, at 450 eV, in a periodic amorphous cell of about 72 metal atoms, made self-consistent at the one k-point (¼, ¼, ¼). Each run begins with a rough one in PBEsol, which in a charged cell gives a BRMIX warning, as it starts from neutral atoms. Every run is a single point at a structure that r²SCAN relaxed in our DFT code, in a cell that a learned potential had quenched. A defect's structure is a minimum from a search about one site. It needn't be the lowest there, nor its charge the stable one. The cell has one defect for about 100 O, and a uniform background cancels any charge. Its O are matched to the perfect film's by the least movement, which also names any vacant site, and a distance from the defect is from the nearest of that site and its H. r²SCAN and LAK are meta-GGAs, and HSE06 is a screened hybrid. A shift is a core electron's binding energy, as XPS sees it, less its element's mean in the perfect cell. An initial-state shift has no hole, and is that of the depth of r²SCAN's 1s level, for the metals too. A shift with the hole comes from the cost in total energy of taking an electron from one atom's O 1s, In 3d, Ga 2p or Zn 2p shell and out of the cell, while the valence electrons relax, without spin, and the atoms and the other core electrons are held. That cost less the 1s level's depth is set against its mean over eight O, or two atoms of that metal, drawn at random from the perfect cell, and the difference is added to the initial-state shift. A defect's cell is aligned with the perfect one on the levels of the half of the atoms that lie furthest from the defect. The atoms described are any hydroxyl's O, the nearest metal to any H on metal and, where electrons are trapped, the nearby metal or pair of metals whose spheres gain most s electrons in r²SCAN. Beside an H, those must also match the metals that hold the electrons in our DFT code. If that leaves no O or no metal, the most changed one is added, which is that within 4 Å whose 1s level the defect moves most, up or down. In, Ga and Zn count as bonded to O within 2.65, 2.35 and 2.5 Å, and to H within 2.45, 2.2 and 2.25, and H to O within 1.3.", "film's_making": "The film is modelled by 7 cubic, periodic and stoichiometric cells of 153 atoms, with no surface and no hydrogen of their own. A learned potential cooled each from a melt, at 30 K/ps from 1,900 to 700 K, at no pressure. Most compositions were cooled more slowly, but those like this one then tend to crystallise. 3 more of this film's cells were dropped for beginning to crystallise. r²SCAN relaxed the cells to zero pressure, though a cube keeps a shear stress of about 1 GPa, and aged them: it put a vacancy (neutral, and +2) or a proton at each O, or a hydride beside each metal atom, relaxed, undid that and relaxed again, and kept any form that was over 0.04 eV lower with no O–O or metal–metal bond. A wider search can still find lower ones. A sputtered or ALD film isn't made so, and its structure may differ.", "known_errors": "An initial-state shift can have the wrong sign beside a defect: in our first 450 or so defects, r²SCAN's hole added 0.4 to 1.0 eV at a hydroxyl, and took 0.3 to 1.0 eV from a metal with trapped electrons, 0.2 ± 0.1 from a hydride's metal and 0.1 ± 0.2 from an O beside a vacancy. Beside a charged defect that was alone, with no free carriers, the shifts would be roughly 0.2 eV higher for each positive charge and lower for each negative one, which can be 100% of them, and that isn't added. The few drawn atoms leave the zero of the shifts with a hole unsure by about 0.04 eV, or 8% of a shift of 0.5 eV. In five defects' cells, a cutoff of 600 eV or four k-points moved r²SCAN's shifts by at most 0.01 eV, or 2% of their mean size. Between gases, such shifts were within about 5% of those of PySCF with all electrons, though each metal had only two or three gases. No larger cell was tried, and no second code has repeated a film.", "lab_check": "Against hydroxyls' measured O 1s shifts in eight crystalline hydroxides and oxyhydroxides, r²SCAN's were 14% (0.16 eV) off on average, mostly too small, which passes our bar of 25%. LAK's and HSE06's were 12% off. In amorphous InGaZnO₄, ZnGa₂O₄ and ZnAl₂O₄, seven separations of O 1s from a metal's line, less the same in that metal's own oxide, were 92% (0.23 eV) off in r²SCAN, which misses that bar, though the sources themselves scatter by 0.1 to 0.3 eV. The shifts of metal–metal bonds in GaSe and InSe had the right sign and were 33% too small, but are too few for a test. No shift at a vacancy or a hydride was checked.", "series": "XPS shifts: added H atoms in amorphous In–Zn oxide (In:Zn = 1:3)", "cell": {"name": "cell 6, site 133", "atoms_with_no_defect": "In18 Zn54 O81", "side_Å": 12.46, "film's_density_g/cm³": 6.03}, "charge": "+1", "hydrogen_is": "a hydroxyl", "atoms_within_4_Å_of_the_defect_or_described_below,_by_their_numbers_in_this_cell,_xyz_in_Å": "H 153: 0.00 0.00 0.00; O 87: 0.88 -0.38 0.30; O 133: -1.26 1.07 -0.20; Zn 29: 1.73 1.46 0.52; Zn 35: 0.31 -1.01 2.17; In 0: 1.22 -2.40 -0.53; O 121: -0.80 -2.43 -1.12; Zn 57: -1.34 1.33 -2.14; O 130: -0.92 0.28 2.78; O 105: 2.07 1.62 -1.50; O 88: -0.25 0.02 -3.14; Zn 58: -1.67 -2.70 0.63; In 16: -1.26 2.85 0.93; O 99: 0.07 -2.89 1.52; In 3: -3.24 0.52 0.19; O 144: 0.76 3.21 0.36; O 125: -2.84 -1.32 1.29; O 120: 2.16 1.43 2.37; Zn 31: -1.08 -1.72 -2.89; In 12: 1.88 0.18 -3.04; O 93: 2.30 -1.82 -2.55; Zn 40: 1.11 3.35 -1.67; O 142: 2.70 -2.74 0.94; O 103: -0.64 3.14 -2.39", "about_this_form": ["The film doesn't go back once this defect is undone, so its changes include a lasting rearrangement."], "atoms": [{"line": "O 1s of atom 87", "is": "a hydroxyl's O", "neighbours_(and_how_many_O_each_metal_has)": "Zn at 2.04 Å (4 O), Zn at 2.05 Å (4 O), In at 2.21 Å (6 O); H at 1.005 Å", "from_the_defect_Å": 1.01, "in_the_perfect_film": "Zn at 1.96 Å (4 O), Zn at 2.05 Å (4 O), Zn at 2.09 Å (4 O), In at 2.16 Å (6 O)", "moved_from_there_Å": 0.92, "initial-state_shift_in_r²SCAN_eV": 0.63, "of_which_the_change_from_the_perfect_film_eV": 0.57, "shift_with_the_hole_eV": {"r²SCAN": 1.29, "LAK": 1.39, "HSE06": 1.29}}, {"line": "In 3d of atom 16", "is": "the most changed metal within 4 Å", "neighbours": "O at 2.11, 2.12, 2.13, 2.17 and 2.23 Å; nearest metal In at 3.15 Å", "from_the_defect_Å": 3.25, "in_the_perfect_film": "O at 2.11, 2.12, 2.13, 2.15 and 2.20 Å; nearest metal Zn at 3.11 Å", "moved_from_there_Å": 0.08, "initial-state_shift_in_r²SCAN_eV": 0.03, "of_which_the_change_from_the_perfect_film_eV": 0.14, "shift_with_the_hole_eV": {"r²SCAN": 0.03, "LAK": 0.03, "HSE06": 0.03}}], "other_atoms_within_4_Å": {"columns": "the atom (and its neighbours), its distance from the defect in Å, its initial-state shift in r²SCAN, and the change in that from the perfect film, in eV", "rows": ["O 133 (In2Zn) 1.66 -0.19 0.13", "Zn 29 (4 O) 2.32 0.19 0.03", "Zn 35 (4 O) 2.41 -0.07 0.09", "In 0 (6 O) 2.74 -0.04 -0.01", "O 121 (InZn3) 2.80 -0.37 0.02", "Zn 57 (4 O) 2.86 -0.14 0.09", "O 130 (Zn3) 2.94 -0.39 0.26", "O 105 (InZn3) 3.03 0.42 0.15", "O 88 (InZn3) 3.15 0.33 0.05", "Zn 58 (4 O) 3.23 -0.17 -0.02", "O 99 (InZn3) 3.27 -0.22 -0.03", "In 3 (5 O) 3.29 0.13 -0.02", "O 144 (InZn3) 3.32 0.13 0.02", "O 125 (InZn3) 3.39 0.14 -0.07", "O 120 (Zn3, was Zn4) 3.51 -0.31 -0.06", "Zn 31 (4 O) 3.53 -0.26 0.06", "In 12 (5 O) 3.58 0.19 0.10", "O 93 (In4) 3.89 0.42 0.07", "Zn 40 (4 O) 3.91 0.04 0.12", "O 142 (In3Zn) 3.96 -0.15 -0.17", "O 103 (Zn4) 4.00 -0.09 0.06"]}, "initial-state_shifts_in_r²SCAN_of_the_cell's_80_O_other_than_a_hydroxyl's": {"mean_change_from_the_perfect_film_of_the_12_within_4_Å_eV": 0.04, "greatest_eV": {"here": 0.76, "at_the_same_sites_in_the_perfect_film": 0.81}, "number_over_+0.8_eV": {"here": 0, "at_the_same_sites_in_the_perfect_film": 1}}, "rough_addition_to_the_shifts_beside_the_defect_if_it_were_alone,_with_no_background_or_free_carriers,_as_a_point_charge_in_the_film's_calculated_static_permittivity_eV": 0.2, "mean_seconds_for_one_hole_on_16_vCPUs,_with_the_last_two_starting_from_r²SCAN's_orbitals": {"the start in PBEsol": 178, "r²SCAN": 297, "LAK": 328, "HSE06": 1981}, "run_times": ["r²SCAN ground state, with core levels and field gradients, in VASP, 2 runs (153 to 154 atoms): 481 to 536 s each on 16 vCPUs (AMD EPYC, Intel Xeon).", "single points with a core hole in r²SCAN, then LAK, then HSE06, in VASP, 2 runs (154 atoms): 2,655 to 2,916 s each on 16 vCPUs (AMD EPYC).", "LAK ground state, with core levels and field gradients, in VASP (154 atoms): 636 s on 16 vCPUs (Intel Xeon).", "HSE06 ground state, with core levels and field gradients, in VASP (154 atoms): 2,047 s on 16 vCPUs (Intel Xeon)."]}